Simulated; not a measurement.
{"formula": "YInMo2O8", "space_group": "P-3m1", "property": "orbital make-up of the electronic states", "method": {"name": "r²SCAN+U (U = 2.7 eV on Mo), with Löwdin's projections of the states", "program": "our DFT code", "known_error": "In our tests on eleven compounds of Cr to Ni, VASP's U, which acts on other orbitals than our DFT code's, gave the d states 1 to 9 points more of the valence edge, in one made the lowest empty state another band's, and moved the d states' centre up by up to 0.4 eV and the anion's p down by up to 0.6 in the five where those were compared, while another choice of orbitals often changes a share by 10 to 60% of itself."}, "notes": ["Our DFT code projects the states on free atoms' orbitals, made orthogonal by Löwdin's method, and our own script averages over energy, so counts and shares are approximate.", "A shell's centre is the mean energy of the middle 80% of its filled states, over all its element's atoms, and its marks are the means around their 10% and 90% points. Its count includes its share of the bonds, so a formally empty shell has one too.", "What a shell has below the lowest energy that is counted, as in the 2s bands of N, O and F, is left out, so its count can be short.", "Energies are from the valence-band top, and states are counted down to −12 eV, or −17 for In 5s. A shell may have gaps between its marks, so its centre is a mean and needn't be a level. Weight in a distant band can pull a mark far out, and the centre too.", "The U lowers the filled states of the shell that it acts on and raises the empty ones, so these figures depend on its size.", "The shares of the highest filled and the lowest empty state are means over any states that are degenerate with them. Those within 0.3 eV can differ, since a flatter band nearby can outweigh that state.", "The rest of the states lies in shells that aren't named, such as most elements' outer s, or in no orbital, as between the atoms. Most metals' empty p shells aren't projected on, so their neighbours' counts and shares take in part of that weight.", "The d shell of Y is wide enough to take in part of the neighbours' states, so its weight in the filled states can be too high.", "These states are calculated without spin–orbit coupling, which would split In 5p.", "The remaining notes are on the crystal's structure and ground state.", "In our tests on oxides, the gap in r²SCAN with a U missed measured ones by 0.5 eV on average, and was about as often too wide as too narrow."], "structure": {"cell": {"a": 5.978, "c": 7.432}, "sites": [["Y", "1a", 0, 0, 0], ["In", "1b", 0, 0, 0.5], ["Mo", "2d", "1/3", "2/3", 0.2643], ["O", "2d", "1/3", "2/3", 0.4956], ["O", "6i", 0.1702, 0.8298, 0.1868]], "relaxed_in": "r²SCAN+U (U = 2.7 eV on Mo)", "starting_structure": "a calculated one from the Open Quantum Materials Database"}, "values": {"filled_shells": {"Y 4d": {"electrons_per_atom": 1.1, "centre_eV": -3.63, "lower_mark_eV": -5.0, "upper_mark_eV": -2.0}, "In 5s": {"electrons_per_atom": 1.9, "centre_eV": -0.94, "lower_mark_eV": -4.5, "upper_mark_eV": -0.1}, "In 5p": {"electrons_per_atom": 0.4, "centre_eV": -3.32, "lower_mark_eV": -4.8, "upper_mark_eV": -1.9}, "Mo 4d": {"electrons_per_atom": 3.4, "centre_eV": -4.38, "lower_mark_eV": -5.0, "upper_mark_eV": -3.5}, "O 2p": {"electrons_per_atom": 4.8, "centre_eV": -2.72, "lower_mark_eV": -4.7, "upper_mark_eV": -1.4}}, "shares_within_0.3_eV_of_the_valence_band_top_percent": {"In 5s": 63, "O 2p": 28, "Mo 4d": 4, "the rest": 5}, "shares_within_0.3_eV_of_the_conduction_band_bottom_percent": {"Mo 4d": 53, "O 2p": 25, "Y 4d": 14, "In 5p": 5, "the rest": 3}, "shares_of_the_highest_filled_state_percent": {"In 5s": 54, "O 2p": 39, "Mo 4d": 1, "the rest": 6}, "shares_of_the_lowest_empty_state_percent": {"Mo 4d": 54, "O 2p": 20, "Y 4d": 16, "In 5p": 9, "the rest": 2}}, "ground_state": {"method": "r²SCAN+U", "program": "our DFT code", "energy_above_hull_meV_per_atom": 161, "magnetic_order": "none"}, "run_times": {"this_property": ["Our DFT code, r²SCAN+U single point with density of states (12 atoms, 100 k-points, 968-point k-mesh for the density of states): 13 s on 16 vCPUs (AMD EPYC)."]}}